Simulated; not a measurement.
{"formula": "CuAl2Si2O7F2", "space_group": "Pnma", "property": "altermagnetism and spin splitting", "method": {"name": "r²SCAN+U (U = 3 eV on Cu)", "program": "dft", "known_error": "Its classing of a given order agreed with a second analysis for all 137 antiferromagnets in our tests, so it is as sure as the calculated order and structure."}, "notes": ["In the calculated order, spins are opposed in all of the Cu–Cu pairs at 4.57 Å and in none at 4.76 Å. The real crystal's pattern can be another.", "The remaining notes are on the crystal's structure and ground state.", "In our tests on ten oxides and oxychlorides of divalent Cu, the gap in r²SCAN with a U missed measured ones by 0.4 eV on average, and was from 1.0 too narrow to 0.4 too wide.", "r²SCAN+U can choose the wrong magnetic order, or give one to a crystal that really has none."], "caution": "Some of these results are doubtful; see the notes after them.", "structure": {"cell": {"a": 8.867, "b": 14.062, "c": 4.756}, "sites": [["Cu", "4c", 0.1432, 0.25, 0.1346], ["Al", "8d", 0.1312, 0.0497, 0.0957], ["Si", "8d", 0.0618, 0.6463, 0.4043], ["O", "4c", 0.4753, 0.25, 0.7564], ["O", "8d", 0.0134, 0.5582, 0.1999], ["O", "8d", 0.0339, 0.1436, 0.3042], ["O", "8d", 0.2427, 0.6463, 0.4659], ["F", "8d", 0.2463, 0.5317, 0.8953]], "relaxed_in": "r²SCAN+U (U = 3 eV on Cu)", "starting_structure": "a calculated one from the Materials Project"}, "values": {"is_altermagnet": false, "largest_spin_moment_within_a_sphere_μB": 0.74, "best_other_order_less_best_altermagnet_meV_per_magnetic_atom": 0.0}, "ground_state": {"method": "r²SCAN+U", "program": "dft", "energy_above_hull_meV_per_atom": 0, "magnetic_order": "antiferromagnetic"}, "notes_on_the_results": {"notes": ["It isn't an altermagnet, since an inversion takes one spin's atoms to the other's, which makes the two spins' bands the same at every k-point. Of the orders that were searched, the best altermagnet lies within 0.5 meV per Cu of it, which is too close to rank. That compares the best order of each sort on the structure and k-points of the search's rougher runs, and so leaves out what each gains by relaxing."]}}